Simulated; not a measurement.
{"molecule": "VOF", "what": "How fluorooxovanadium ionises, takes up an electron and breaks into ions, in the gas", "formula": "FOV", "about": "Each species is calculated as one molecule in vacuum, in its lowest form found. Molecules are chosen to fill series, and some have never been made.", "series": ["The ions of MOF, in the gas", "The ions of V(O)X, in the gas", "The ions of VOₙF, in the gas", "The ions of VOFₙ, in the gas", "Ions by the loss of O from MOF, in the gas", "Ions by the loss of O from V(O)X, in the gas", "Ions by the loss of O from VOFₙ, in the gas", "Ions by the loss of F from MOF, in the gas", "Ions by the loss of X from V(O)X, in the gas", "Ions by the loss of F from VOₙF, in the gas", "Ions by the loss of F from VOFₙ, in the gas"], "method": {"program": "PySCF 2.15.1, with density fitting. Our own code converges most of its orbitals, by direct minimisation, moves the atoms, and does some of its sums in a faster order.", "structures": "Relaxed in ωB97X-D3(BJ) and def2-TZVP (def2-SVP on C and H past 12 atoms), with core potentials beyond Kr, and with diffuse s and p functions for an anion. Differences of its forces gave the harmonic vibrations. Hirshfeld's charges and spins rest on spherical, spin-restricted Hartree–Fock atoms in their ground configurations, with fractional fillings.", "search": "A neutral's shapes, conformers and spins were searched with the learned potential OrbMol-v2, and then with DFT. Each ion was relaxed in its likely spins, first in def2-SVP, from the neutral's structure, from forms that the potential proposed and, with up to 8 atoms, from stretched and bent ones. It's the lowest form that any start reached, even if its bonds changed. Other isomers weren't searched for, and may lie lower.", "energies": "Differences of single points on those structures, with all electrons and scalar relativity (X2C), in x2c-TZVPPall with diffuse s, p and d functions (on H, x2c-TZVPall with a diffuse s). Each electronic state is the lowest found in ωB97X-D3(BJ), and the other methods start from it. Open shells are unrestricted, and so is a singlet where that was found to lower it. The main method is ωB97M-V, whose VV10 term is added after convergence, and B2GP-PLYP is a double hybrid. Each species has the spin that is lowest in ωB97M-V, unless all three other functionals put another lower. PBE0, and r²SCAN more so, tend to spread a hole or an extra electron too widely, which makes such ions too stable. An anion counts only if it holds its electron, in ωB97M-V and at its own structure, since the energy of one that doesn't depends on the basis.", "CCSD(T)": "On BHandHLYP's determinant of the same state, in x2c-QZVPPall with diffuse s to f functions (on H, x2c-TZVPPall with diffuse s and p). The empty orbitals are cut to the natural ones with fillings over about 10⁻⁴, and MP2 adds the rest. The valence is correlated, with the outer core of groups 1 to 12 and the filled d shell of groups 13 and 14. It isn't extrapolated to a complete basis.", "shared_terms": "Every method's value includes the same spin–orbit shift, from two-component X2C with Boettger's screening, in a split-valence basis, with 30% exact and 70% non-collinear Slater exchange, whose spin part is scaled where a transition metal's spin would otherwise change. In tests that scaling itself lowered a state by up to 0.14 eV (2% of an ionisation energy), and which states had it isn't recorded. The shift can also miss much of a degenerate level's lowering, which matters most in small radicals of heavy metals. Adiabatic values and thresholds are for 0 K, with the same unscaled zero-point energies. Vertical ones have none. An affinity is positive where the anion lies below the neutral.", "neutrals_whose_search_was_refined_in_PBE0-D3(BJ)_in_dft": ["VF"]}, "checks_against_measurements": ["On 24 measured vertical ionisation energies of transition metals' compounds (d⁰ and d¹⁰ halides and oxides, metallocenes and two carbonyls), ωB97M-V is off by a mean of 0.22 eV (2.3%), which passes the limit of 5% that was set beforehand, as do its trends. It had no case like this one, so this counts as unchecked.", "On 23 measured adiabatic ionisation energies of transition metals' compounds (small oxides, carbonyls, Cp compounds and three monofluorides), ωB97M-V is off by a mean of 0.22 eV (2.9%), which passes the limit of 5% that was set beforehand, as do its trends. It had no case like this one, so this counts as unchecked.", "On 36 measured adiabatic electron affinities of transition metals' compounds (mostly oxides and carbonyls, with only two halides), ωB97M-V is off by a mean of 0.20 eV (9.8%), which passes the limit of 12% that was set beforehand, as do its trends. It had no case like this one, so this counts as unchecked.", "On 14 measured vertical detachment energies (two thirds of them of metal halides' closed-shell anions), ωB97M-V is off by a mean of 0.13 eV (2.7%), but that is too few to judge. It gave no value for 1 more. Its mean signed error is -2.0%, and its largest is 0.22 eV. Its differences between related molecules are 17% off, and 5 of the 5 that are clearly not zero have the right sign. The other methods' mean errors are PBE0-D3(BJ) 11.1% on 14, r²SCAN-D4 15.0% on 14, B2GP-PLYP-D3(BJ) 5.4% on 14, CCSD(T) 1.2% on 14.", "On 16 measured thresholds of dissociative ionisation (of halomethanes, three hydrides and three carbonyls), ωB97M-V is off by a mean of 0.25 eV (2.1%), which passes the limit of 3% that was set beforehand, as do its trends. It had no case like this one, so this counts as unchecked.", "Vertical affinities and the other thresholds have no check of their own."], "check_of_the_search": "120 of these molecules, of up to 25 atoms, were drawn at random and calculated again from other starts, with twice the search. Of 63 main-group ones, 59 kept their ionisation energies and adiabatic affinity within 0.05 eV (about 0.5% of an ionisation energy), and in 1 a value changed by over 0.2 eV or only one search found the ion. Of 57 with a transition metal, 54 kept their ionisation energies and adiabatic affinity within 0.05 eV (about 0.5% of an ionisation energy), and in none a value changed by over 0.2 eV or only one search found the ion.", "check_in_a_second_code": "Psi4 1.11 repeated ωB97M-V's single points for 56 small molecules drawn at random, from its own first guess and with no search for the electronic state. Of 99 adiabatic ionisation energies and affinities, 88 agree within 0.02 eV (about 0.2% of an ionisation energy, or 1% of an affinity), and 9 differ by over 0.1 eV. In 8 of those Psi4's total energies are the higher, as they would be if it stopped in a higher state. The median difference is 0.3 meV. ", "doubts": ["Some of these results are doubtful; see the notes after them."], "ionisation": {"vertical_ionisation_energy": {"eV": {"ωB97M-V": 9.53, "PBE0-D3(BJ)": 9.51, "r²SCAN-D4": 9.11, "B2GP-PLYP-D3(BJ)": 9.64, "CCSD(T)": 9.23}, "agreement": "They agree on its sign, and span 0.53 eV (6% of ωB97M-V's).", "of_which_eV": {"spin–orbit": 0.0}}, "adiabatic_ionisation_energy": {"eV": {"ωB97M-V": 8.87, "PBE0-D3(BJ)": 8.85, "r²SCAN-D4": 8.49, "B2GP-PLYP-D3(BJ)": 8.57, "CCSD(T)": 8.64}, "agreement": "They agree on its sign, and span 0.38 eV (4% of ωB97M-V's).", "of_which_eV": {"zero-point": 0.03, "spin–orbit": 0.0}}, "the_ion's_relaxation_from_the_neutral's_structure_in_ωB97M-V_eV": -0.69, "the_orbital_that_is_emptied_in_ωB97M-V": {"percent_on": {"V 3d": 94}, "rms_radius_Å": 0.9, "without_that_electron_it_is_a": "doublet"}}, "attachment": {"vertical_electron_affinity": {"eV": {"ωB97M-V": 1.39, "PBE0-D3(BJ)": 1.56, "r²SCAN-D4": 1.65, "B2GP-PLYP-D3(BJ)": 1.37, "CCSD(T)": 1.46}, "agreement": "They agree on its sign, and span 0.28 eV (20% of ωB97M-V's).", "of_which_eV": {"spin–orbit": 0.0}}, "adiabatic_electron_affinity": {"eV": {"ωB97M-V": 1.51, "PBE0-D3(BJ)": 1.65, "r²SCAN-D4": 1.78, "B2GP-PLYP-D3(BJ)": 1.49, "CCSD(T)": 1.61}, "agreement": "They agree on its sign, and span 0.29 eV (19% of ωB97M-V's).", "of_which_eV": {"zero-point": 0.01, "spin–orbit": 0.0}}, "anion's_vertical_detachment_energy": {"eV": {"ωB97M-V": 1.61, "PBE0-D3(BJ)": 1.75, "r²SCAN-D4": 1.8, "B2GP-PLYP-D3(BJ)": 1.55, "CCSD(T)": 1.65}, "agreement": "They agree on its sign, and span 0.25 eV (16% of ωB97M-V's).", "of_which_eV": {"spin–orbit": 0.0}}, "the_ion's_relaxation_from_the_neutral's_structure_in_ωB97M-V_eV": -0.12, "the_extra_electron's_orbital_in_the_relaxed_anion_in_ωB97M-V": {"percent_on": {"V 4s": 57, "V 3d": 24, "O 2p": 6, "beyond the free atoms' filled and partly filled shells": 12}, "rms_radius_Å": 1.9, "without_that_electron_it_is_a": "triplet"}}, "breaking": {"a_threshold_is": "The least energy that an electron has to bring, for two parts at rest in their lowest forms. An ion can appear later than that, since no barrier or rate of breaking is calculated, and attachment happens only at the molecule's resonances, which aren't calculated either. A negative threshold means that the step gives out energy. To break a bond into neutrals or an ion pair, an electron usually has to excite the molecule first, which can take several eV more than the energy given. Only the breaks that are listed were calculated, and another, such as one within a ligand or the loss of H2 or HX, may need less.", "breaks": [{"parts": [{"species": "VF", "name": "vanadium monofluoride", "spins": {"VF": "quintet", "VF⁺": "quartet", "VF⁻": "quartet"}, "in_ωB97M-V_eV": {"adiabatic ionisation energy": 7.32, "adiabatic electron affinity": 0.94}}, {"species": "O", "name": "oxygen atom", "spins": {"O": "triplet", "O⁺": "quartet", "O⁻": "doublet"}, "in_ωB97M-V_eV": {"adiabatic ionisation energy": 13.79, "adiabatic electron affinity": 1.47}}], "thresholds": [{"bond dissociation energy at 0 K": "VOF → VF + O", "eV": {"ωB97M-V": 6.28, "PBE0-D3(BJ)": 6.14, "r²SCAN-D4": 6.45, "B2GP-PLYP-D3(BJ)": 6.63, "CCSD(T)": 6.67}, "agreement": "They agree on its sign, and span 0.53 eV (8% of ωB97M-V's).", "of_which_eV": {"zero-point": -0.07, "spin–orbit": 0.0}}, {"dissociative ionisation": "e⁻ + VOF → VF⁺ + O + 2 e⁻", "eV": {"ωB97M-V": 13.6, "PBE0-D3(BJ)": 13.63, "r²SCAN-D4": 14.06, "B2GP-PLYP-D3(BJ)": 13.93, "CCSD(T)": 14.04}, "agreement": "They agree on its sign, and span 0.46 eV (3% of ωB97M-V's).", "of_which_eV": {"zero-point": -0.07, "spin–orbit": 0.0}, "dissociation_energy_of_VOF⁺_into_these_in_ωB97M-V_eV": 4.73}, {"dissociative ionisation": "e⁻ + VOF → VF + O⁺ + 2 e⁻", "eV": {"ωB97M-V": 20.07, "PBE0-D3(BJ)": 19.97, "r²SCAN-D4": 20.14, "B2GP-PLYP-D3(BJ)": 20.28, "CCSD(T)": 20.17}, "agreement": "They agree on its sign, and span 0.31 eV (2% of ωB97M-V's).", "of_which_eV": {"zero-point": -0.07, "spin–orbit": 0.0}, "dissociation_energy_of_VOF⁺_into_these_in_ωB97M-V_eV": 11.19}, {"dissociative attachment": "e⁻ + VOF → VF⁻ + O", "eV": {"ωB97M-V": 5.34, "PBE0-D3(BJ)": 5.39, "r²SCAN-D4": 5.77, "B2GP-PLYP-D3(BJ)": 5.73, "CCSD(T)": 5.63}, "agreement": "They agree on its sign, and span 0.43 eV (8% of ωB97M-V's).", "of_which_eV": {"zero-point": -0.08, "spin–orbit": 0.0}, "dissociation_energy_of_VOF⁻_into_these_in_ωB97M-V_eV": 6.86}, {"dissociative attachment": "e⁻ + VOF → VF + O⁻", "eV": {"ωB97M-V": 4.81, "PBE0-D3(BJ)": 4.78, "r²SCAN-D4": 4.96, "B2GP-PLYP-D3(BJ)": 5.25, "CCSD(T)": 5.28}, "agreement": "They agree on its sign, and span 0.50 eV (10% of ωB97M-V's).", "of_which_eV": {"zero-point": -0.07, "spin–orbit": 0.0}, "dissociation_energy_of_VOF⁻_into_these_in_ωB97M-V_eV": 6.33}, {"ion pair": "e⁻ + VOF → VF⁺ + O⁻ + e⁻", "eV": {"ωB97M-V": 12.13, "PBE0-D3(BJ)": 12.27, "r²SCAN-D4": 12.57, "B2GP-PLYP-D3(BJ)": 12.55, "CCSD(T)": 12.65}, "agreement": "They agree on its sign, and span 0.52 eV (4% of ωB97M-V's).", "of_which_eV": {"zero-point": -0.07, "spin–orbit": 0.0}}]}, {"parts": [{"species": "VO", "name": "vanadium monoxide", "spins": {"VO": "quartet", "VO⁺": "triplet", "VO⁻": "triplet"}, "in_ωB97M-V_eV": {"adiabatic ionisation energy": 7.2, "adiabatic electron affinity": 1.14}}, {"species": "F", "name": "fluorine atom", "spins": {"F": "doublet", "F⁺": "triplet", "F⁻": "singlet"}, "in_ωB97M-V_eV": {"adiabatic ionisation energy": 17.43, "adiabatic electron affinity": 3.34}}], "thresholds": [{"bond dissociation energy at 0 K": "VOF → VO + F", "eV": {"ωB97M-V": 5.78, "PBE0-D3(BJ)": 5.47, "r²SCAN-D4": 5.55, "B2GP-PLYP-D3(BJ)": 5.66, "CCSD(T)": 5.74}, "agreement": "They agree on its sign, and span 0.31 eV (5% of ωB97M-V's).", "of_which_eV": {"zero-point": -0.05, "spin–orbit": 0.0}}, {"dissociative ionisation": "e⁻ + VOF → VO⁺ + F + 2 e⁻", "eV": {"ωB97M-V": 12.98, "PBE0-D3(BJ)": 12.93, "r²SCAN-D4": 13.15, "B2GP-PLYP-D3(BJ)": 12.89, "CCSD(T)": 13.02}, "agreement": "They agree on its sign, and span 0.26 eV (2% of ωB97M-V's).", "of_which_eV": {"zero-point": -0.04, "spin–orbit": 0.0}, "dissociation_energy_of_VOF⁺_into_these_in_ωB97M-V_eV": 4.11}, {"dissociative ionisation": "e⁻ + VOF → VO + F⁺ + 2 e⁻", "eV": {"ωB97M-V": 23.21, "PBE0-D3(BJ)": 22.9, "r²SCAN-D4": 23.07, "B2GP-PLYP-D3(BJ)": 23.03, "CCSD(T)": 23.07}, "agreement": "They agree on its sign, and span 0.31 eV (1% of ωB97M-V's).", "of_which_eV": {"zero-point": -0.05, "spin–orbit": 0.0}, "dissociation_energy_of_VOF⁺_into_these_in_ωB97M-V_eV": 14.34}, {"dissociative attachment": "e⁻ + VOF → VO⁻ + F", "eV": {"ωB97M-V": 4.64, "PBE0-D3(BJ)": 4.54, "r²SCAN-D4": 4.69, "B2GP-PLYP-D3(BJ)": 4.7, "CCSD(T)": 4.54}, "agreement": "They agree on its sign, and span 0.16 eV (3% of ωB97M-V's).", "of_which_eV": {"zero-point": -0.05, "spin–orbit": 0.0}, "dissociation_energy_of_VOF⁻_into_these_in_ωB97M-V_eV": 6.15}, {"dissociative attachment": "e⁻ + VOF → VO + F⁻", "eV": {"ωB97M-V": 2.45, "PBE0-D3(BJ)": 2.25, "r²SCAN-D4": 2.26, "B2GP-PLYP-D3(BJ)": 2.31, "CCSD(T)": 2.4}, "agreement": "They agree on its sign, and span 0.20 eV (8% of ωB97M-V's).", "of_which_eV": {"zero-point": -0.05, "spin–orbit": 0.0}, "dissociation_energy_of_VOF⁻_into_these_in_ωB97M-V_eV": 3.96}, {"ion pair": "e⁻ + VOF → VO⁺ + F⁻ + e⁻", "eV": {"ωB97M-V": 9.65, "PBE0-D3(BJ)": 9.71, "r²SCAN-D4": 9.86, "B2GP-PLYP-D3(BJ)": 9.53, "CCSD(T)": 9.68}, "agreement": "They agree on its sign, and span 0.33 eV (3% of ωB97M-V's).", "of_which_eV": {"zero-point": -0.04, "spin–orbit": 0.0}}]}], "notes": ["In ωB97M-V the lowest dissociative ionisation here is e⁻ + VOF → VO⁺ + F + 2 e⁻, at 12.98 eV. It's the lowest in the other methods too.", "In ωB97M-V the lowest dissociative attachment here is e⁻ + VOF → VO + F⁻, at 2.45 eV. It's the lowest in the other methods too."]}, "structures": [{"species": "VOF", "spin": "triplet", "⟨S²⟩_in_ωB97M-V": 2.03, "spins_relaxed": ["singlet", "triplet"], "electronic_energies_of_other_low_spins_over_this_one_eV": {"singlet": {"ωB97M-V": 0.41, "PBE0-D3(BJ)": 0.33, "r²SCAN-D4": 0.19, "B2GP-PLYP-D3(BJ)": 0.33, "note": "This is a mixture of spins (⟨S²⟩ is 1.00 in ωB97M-V), so the pure singlet's gap may differ much. It's probably about twice as large."}}, "starts_relaxed": {"by the learned potential": 14, "by DFT": 10}, "in_ωB97X-D3(BJ)": {"parts": [{"part": "V", "count": 1, "Hirshfeld_charge_e": 0.74, "Hirshfeld_spin": 2.12}, {"part": "O", "count": 1, "distances_Å": {"V–O": 1.583}, "Hirshfeld_charge_e": -0.41, "Hirshfeld_spin": -0.14}, {"part": "F", "count": 1, "distances_Å": {"V–F": 1.835}, "Hirshfeld_charge_e": -0.34, "Hirshfeld_spin": 0.01}], "angles_degrees": {"F–V–O": [150]}, "zero_point_energy_eV": 0.115, "harmonic_wavenumbers_cm⁻¹": "129 637 1092", "atoms_Å": "V 0.000 0.000 0.000; O -0.457 -1.485 -0.306; F 1.281 1.172 0.594"}}, {"species": "VOF⁺", "spin": "doublet", "⟨S²⟩_in_ωB97M-V": 0.76, "spins_relaxed": ["doublet", "quartet"], "starts_relaxed": {"by the learned potential": 24, "by DFT": 9}, "in_ωB97X-D3(BJ)": {"parts": [{"part": "V", "count": 1, "Hirshfeld_charge_e": 1.27, "Hirshfeld_spin": 1.07}, {"part": "O", "count": 1, "distances_Å": {"V–O": 1.513}, "Hirshfeld_charge_e": -0.13, "Hirshfeld_spin": -0.12}, {"part": "F", "count": 1, "distances_Å": {"V–F": 1.708}, "Hirshfeld_charge_e": -0.15, "Hirshfeld_spin": 0.05}], "angles_degrees": {"F–V–O": [117]}, "zero_point_energy_eV": 0.144, "harmonic_wavenumbers_cm⁻¹": "262 826 1231", "atoms_Å": "V 0.000 0.000 0.000; O -0.017 -1.506 -0.144; F 1.440 0.701 0.595"}}, {"species": "VOF⁻", "spin": "quartet", "⟨S²⟩_in_ωB97M-V": 3.78, "spins_relaxed": ["doublet", "quartet"], "electronic_energies_of_other_low_spins_over_this_one_eV": {"doublet": {"ωB97M-V": 0.36, "PBE0-D3(BJ)": 0.52, "r²SCAN-D4": 0.46, "B2GP-PLYP-D3(BJ)": 0.46, "note": "This is a mixture of spins (⟨S²⟩ is 1.65 in ωB97M-V), so the pure doublet's gap may differ much."}}, "starts_relaxed": {"by the learned potential": 40, "by DFT": 16}, "in_ωB97X-D3(BJ)": {"parts": [{"part": "V", "count": 1, "Hirshfeld_charge_e": -0.05, "Hirshfeld_spin": 3.06}, {"part": "O", "count": 1, "distances_Å": {"V–O": 1.637}, "Hirshfeld_charge_e": -0.56, "Hirshfeld_spin": -0.08}, {"part": "F", "count": 1, "distances_Å": {"V–F": 1.877}, "Hirshfeld_charge_e": -0.4, "Hirshfeld_spin": 0.02}], "angles_degrees": {"F–V–O": [142]}, "zero_point_energy_eV": 0.102, "harmonic_wavenumbers_cm⁻¹": "158 548 946", "atoms_Å": "V 0.000 0.000 0.000; O -0.373 -1.569 -0.281; F 1.393 1.098 0.614"}}], "notes_on_the_results": {"doubts": ["ωB97M-V is 0.52 eV from CCSD(T) for e⁻ + VOF → VF⁺ + O⁻ + e⁻ (and over 0.35 eV for 3 more thresholds), so the main value is unsure.", "CCSD(T) is unsure, since its triples move it by 0.93 eV for e⁻ + VOF → VF + O⁺ + 2 e⁻ (and over 0.6 eV for 5 more thresholds).", "In the reference determinant of CCSD(T), VO⁻ is a mixture of spins (⟨S²⟩ is 2.18, against 2.00 for a pure triplet), which makes CCSD(T) and B2GP-PLYP-D3(BJ) less sure.", "In the reference determinant of CCSD(T), VOF⁺ at the neutral's structure is a mixture of spins (⟨S²⟩ is 0.92, against 0.75 for a pure doublet), which makes CCSD(T) and B2GP-PLYP-D3(BJ) less sure."]}, "run_times": ["search over shapes, conformers and spins, with the learned potential OrbMol-v2, 2 runs (2 to 3 atoms): 11 to 13 s each on 4 vCPUs (AMD EPYC).", "ωB97X-D3(BJ) relaxations of a neutral species, with its vibrations, and its single points in four functionals and with spin–orbit coupling, and its ions at that structure, its Hartree–Fock orbitals and its dipole in small fields, in PySCF, 5 runs (1 to 3 atoms): 14 to 496 s each on 4 vCPUs (AMD EPYC).", "CCSD(T) in a quadruple-zeta basis, in PySCF, 3 runs (3 atoms): 109 to 286 s each on 8 vCPUs (AMD EPYC).", "search over the ions' shapes, conformers and spins, with the learned potential OrbMol-v2 (3 atoms): 29 s on 4 vCPUs (AMD EPYC).", "ωB97X-D3(BJ) relaxations of a cation, with its vibrations, and its single points in four functionals and with spin–orbit coupling, in PySCF, 5 runs (1 to 3 atoms): 7 to 223 s each on 4 vCPUs (AMD EPYC).", "ωB97X-D3(BJ) relaxations of an anion, with its vibrations, and its single points in four functionals and with spin–orbit coupling, in PySCF, 5 runs (1 to 3 atoms): 10 to 409 s each on 4 vCPUs (AMD EPYC).", "CCSD(T) in a quadruple-zeta basis, in PySCF, 12 runs (1 to 2 atoms): 5 to 147 s each on 4 vCPUs (AMD EPYC, Intel Xeon)."]}